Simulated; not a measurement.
{"what": "The passage of one Ga atom through monolayer 1H-WSe₂ with a vacancy of one W and three of its Se neighbours (cut from the upper face).", "series": ["Metals through monolayer 1H-WSe₂ with a vacancy of one W and three of its Se neighbours (cut from the upper face) (the metal changes)", "Ga through openings in monolayer 1H-WSe₂ (the opening changes)"], "method": "Plane-wave PAW DFT in our DFT code, with a smooth cutoff about 450 eV, Gaussian smearing of 0.01 eV, a dipole correction and a search for lower electronic states at each minimum and top. Structures, and every value that names no other method, are from r²SCAN+rVV10 on Γ alone, at its own lattice constant. The values of HSE06+rVV10, rev-vdW-DF2, RPBE are single points at those structures, and not their own minima or saddles. HSE06's rVV10 has our DFT code's own fitted damping. RPBE has no dispersion. Each value under energies includes the change that r²SCAN+rVV10 gave on a Γ-centred 3×3 k-mesh. The periodic cell is neutral, with one guest, and the sheet free-standing, with no substrate, metal film or field. Energies are static, with no zero-point or thermal terms, and with collinear spin and no spin–orbit coupling.", "search": "The learned potential PET-MAD-S 1.6 proposed the structures: it dropped the atom on up to ten spots of each face (or of one, where they're alike) and put it at 16 random places in the sheet, all within 2.5 Å of the defect's middle, and relaxed 5 ways through, of which 1 had its minima relaxed in DFT. The minima and tops given here were then relaxed in r²SCAN+rVV10, with every atom free and the cell fixed, the tops by a climbing elastic band. The atom was also dropped into the widest channel, and straight over the potential's best landing, in r²SCAN+rVV10 itself. The path is the lowest over all those hops, which may be joined through copies by symmetry. Hops that looked far lower than the highest weren't climbed. No path was tried on which the atom stays behind in place of one of the sheet's, so a lower route may exist.", "lab_check": "The barriers are unchecked, as we found no measured one for a metal's passage through a known opening. Against related measurements, mostly on supported sheets or bulk crystals, r²SCAN+rVV10 missed two of our marks. Taking a top under the free atom's energy plus 0.3 eV as passable, it gave 4 of 5 reported outcomes (3 of them inferred with DFT's help), but not the only one that was blocked, Au at bilayer silica. For K on graphene it gave a binding 46% (0.46 eV) stronger, and a height just over 7% lower, than those on graphite, against marks of 25% and 7%. It met our marks on 6 bond lengths in graphene's holes (1.2% off on average; 4 are EXAFS fits of N-doped carbon powders) and on adatoms' sites and magnetism (5 of 6 right, but not Co's site).", "known_errors": "The search can miss a lower path or minimum. A second one, with other random starts and twice the effort, moved 5 of 58 random cases' barriers by over 0.1 eV: one down by 0.4 eV (53%), and four up by 8 to 14%. Another learned potential led DFT to a barrier over 0.1 eV lower in 2 of 27 (by 4 to 5%), and to such a deeper minimum in 1 of 28 (by 7% of its binding). Cells about twice as large moved 10 barriers by 0.05 eV on average (1.5% of their mean, but 45% of the smallest), and their binding energies by up to 7%, though the cases that depend most on the k-mesh weren't among them. In 4 cases VASP, on the same structures, differed by up to 0.02 eV in the barrier (at most 8%) and up to 0.13 eV in the binding energy (29% of that one).", "definitions": "A minimum counts if the guest has pulled none of the sheet's atoms from its place and lies within 3.3 Å of the defect's axis, or else only where no other was found. A landing is the lowest such one that an atom dropped from that side relaxed into, which can lie within the sheet, or at which the proposed paths stopped at over 2.2 Å from the middle on that side, if the way from there has the same top. A barrier is the path's top over that landing, so it leaves out the energy to get away again afterwards. The binding energy is the free atom's and the empty sheet's, less that of the deepest minimum that counts, which needn't lie on the path. A height is over the sheet's middle plane, as that lies about the atom. The solid metal is α-Ga.", "empty_sheet": {"cell": "W26Se51", "unstrained_lattice_constant_A": 3.299, "faces_are_alike": false, "widest_straight_channel_radius_to_the_nuclei_A": 1.76, "cell_moment_muB": {"r²SCAN+rVV10": 0.0, "HSE06+rVV10": 0.0, "rev-vdW-DF2": 0.0, "RPBE": 0.0}, "highest_filled_and_lowest_empty_level_from_the_upper_vacuum_eV": {"r²SCAN+rVV10": [-5.17, -4.31], "HSE06+rVV10": [-5.39, -4.2]}, "about": "This is the lowest form that was found from starts near the plain cut. One whose atoms have hopped to other sites could be lower.", "largest_move_as_the_opening_relaxed_A": 2.64, "rebuilt": "Its lowest form that was found, which is used here, has moved one Se from a height of -1.7 to 0.9 Å."}, "free_atom_moment_muB": {"r²SCAN+rVV10": 1.0, "HSE06+rVV10": 1.0, "rev-vdW-DF2": 1.0, "RPBE": 1.0}, "outcome": "A trap lies on the path, out of which the atom has to climb about 0.8 eV in r²SCAN+rVV10, more than the barrier from above. On the way from below the atom meets a trap, out of which it has to climb about 1.0 eV in r²SCAN+rVV10, more than the barrier from that side. In r²SCAN+rVV10 the opening holds the atom 2.2 eV more tightly than the perfect sheet does, so getting away costs more than passing.", "energies": {"barrier_from_above_eV": {"r²SCAN+rVV10": 0.39, "HSE06+rVV10": 0.35, "rev-vdW-DF2": 0.42, "RPBE": 0.52}, "barrier_from_below_eV": {"r²SCAN+rVV10": 0.28, "HSE06+rVV10": 0.22, "rev-vdW-DF2": 0.33, "RPBE": 0.42}, "binding_energy_eV": {"r²SCAN+rVV10": 3.16, "HSE06+rVV10": 3.3, "rev-vdW-DF2": 2.81, "RPBE": 2.32}, "top_over_the_free_atom_eV": {"r²SCAN+rVV10": -2.18, "HSE06+rVV10": -2.36, "rev-vdW-DF2": -2.04, "RPBE": -1.41}, "top_over_the_deepest_minimum_eV": {"r²SCAN+rVV10": 0.98, "HSE06+rVV10": 0.94, "rev-vdW-DF2": 0.77, "RPBE": 0.91}, "deepest_minimum_over_the_solid_metal_eV": {"r²SCAN+rVV10": -0.13}, "top_over_the_solid_metal_eV": {"r²SCAN+rVV10": 0.86}, "deepest_minimum_over_an_adatom_on_the_perfect_sheet_eV": {"r²SCAN+rVV10": -2.23, "HSE06+rVV10": -2.37, "rev-vdW-DF2": -1.85, "RPBE": -1.85}, "top_over_an_adatom_on_the_perfect_sheet_eV": {"r²SCAN+rVV10": -1.25, "HSE06+rVV10": -1.43, "rev-vdW-DF2": -1.08, "RPBE": -0.94}}, "agreement": {"barrier_from_above": "The 4 functionals span 0.17 eV (44% of r²SCAN+rVV10's value), and agree on the sign.", "binding_energy": "The 4 functionals span 0.98 eV (31% of r²SCAN+rVV10's value), and agree on the sign.", "top_over_the_free_atom": "The 4 functionals span 0.95 eV (44% of r²SCAN+rVV10's value), and agree on the sign."}, "landing_from_above": {"height_A": 2.5, "nearest_neighbours_A": {"Se": [3.01], "W": [3.03, 3.1]}, "guest_hirshfeld_moment_muB": 0.03, "guest_bader_charge_e": 0.36, "largest_move_of_a_sheet_atom_A": 0.42, "cell_moment_muB": {"r²SCAN+rVV10": 1.0, "HSE06+rVV10": 1.0, "rev-vdW-DF2": 1.0, "RPBE": 1.0}, "highest_filled_and_lowest_empty_level_from_the_upper_vacuum_eV": {"r²SCAN+rVV10": [-4.88, -4.47], "HSE06+rVV10": [-5.14, -4.34]}}, "landing_from_below": {"height_A": -2.69, "nearest_neighbours_A": {"Se": [3.01], "W": [3.05, 3.1]}, "guest_hirshfeld_moment_muB": 0.04, "guest_bader_charge_e": 0.36, "largest_move_of_a_sheet_atom_A": 0.44, "cell_moment_muB": {"r²SCAN+rVV10": 1.0, "HSE06+rVV10": 1.0, "rev-vdW-DF2": 1.0, "RPBE": 1.0}, "highest_filled_and_lowest_empty_level_from_the_upper_vacuum_eV": {"r²SCAN+rVV10": [-4.86, -4.54], "HSE06+rVV10": [-5.11, -4.41]}}, "deepest_minimum": {"height_A": 0.18, "nearest_neighbours_A": {"Se": [2.48, 2.55, 2.55], "W": [2.67, 2.67]}, "guest_hirshfeld_moment_muB": 0.02, "guest_bader_charge_e": 0.49, "largest_move_of_a_sheet_atom_A": 0.47, "cell_moment_muB": {"r²SCAN+rVV10": 1.0, "HSE06+rVV10": 1.0, "rev-vdW-DF2": 1.0, "RPBE": 1.0}, "highest_filled_and_lowest_empty_level_from_the_upper_vacuum_eV": {"r²SCAN+rVV10": [-4.96, -4.58], "HSE06+rVV10": [-5.22, -4.47]}}, "top_of_the_path": {"height_A": 1.7, "nearest_neighbours_A": {"Se": [2.7], "W": [2.77]}, "guest_hirshfeld_moment_muB": 0.25, "guest_bader_charge_e": 0.31, "largest_move_of_a_sheet_atom_A": 0.31, "cell_moment_muB": {"r²SCAN+rVV10": 1.0, "HSE06+rVV10": 1.0, "rev-vdW-DF2": 1.0, "RPBE": 1.0}, "highest_filled_and_lowest_empty_level_from_the_upper_vacuum_eV": {"r²SCAN+rVV10": [-4.87, -4.44], "HSE06+rVV10": [-5.1, -4.31]}, "energy_of_bending_the_sheet_alone_eV": 0.36}, "path": {"about": "From above to below, in r²SCAN+rVV10, without the finer mesh. Energies count from the landing from above, and the images' include the smearing's entropy.", "steps": [{"minimum_eV": 0.0, "height_A": 2.5, "nearest_neighbours_A": {"Se": [3.01], "W": [3.03, 3.1]}}, {"hop": "climbed", "top_eV": 0.39, "images_height_A": [2.5, 2.29, 1.7, 1.16, 0.6, 0.18], "images_eV": [0.0, 0.12, 0.39, 0.02, -0.43, -0.57], "images_cell_moment_muB": [1.0, 1.0, 1.0, 1.0, 1.0, 1.0]}, {"minimum_eV": -0.57, "height_A": 0.18, "nearest_neighbours_A": {"Se": [2.48, 2.55, 2.55], "W": [2.67, 2.67]}}, {"hop": "climbed", "top_eV": -0.14, "images_height_A": [0.18, 0.14, -0.19, -0.78, -1.25, -1.4], "images_eV": [-0.57, -0.46, -0.32, -0.19, -0.14, -0.2], "images_cell_moment_muB": [1.0, 1.0, 1.0, 1.0, 1.0, 1.0]}, {"minimum_eV": -0.2, "height_A": -1.4, "nearest_neighbours_A": {"Se": [2.57, 2.58, 2.58], "W": [2.64, 2.64]}}, {"hop": "climbed", "top_eV": 0.25, "images_height_A": [-1.4, -1.71, -2.08, -2.41, -2.69], "images_eV": [-0.2, -0.04, 0.15, 0.25, 0.12], "images_cell_moment_muB": [1.0, 1.0, 1.0, 1.0, 1.0]}, {"minimum_eV": 0.12, "height_A": -2.69, "nearest_neighbours_A": {"Se": [3.01], "W": [3.05, 3.1]}}], "crosses_this_far_from_the_axis_A": 0.7}, "structures": {"about": "Cartesian positions in Å, from r²SCAN+rVV10, of the guest and of 24 of the sheet's atoms about its way.", "cell": [[14.846, 8.572, 0.0], [-14.846, 8.572, 0.0], [0.0, 0.0, 17.0]], "empty": ["W 3.30 0.01 -0.01", "W -4.88 2.82 -0.05", "Se -3.05 1.76 1.53", "Se -3.29 1.90 -1.81", "Se 1.18 -0.68 0.91", "W -1.62 2.91 -0.21", "Se 0.07 1.68 -1.38", "Se -1.61 4.69 1.58", "Se -1.66 4.81 -1.79", "W 1.68 2.93 -0.11", "Se 3.20 1.92 1.63", "Se 3.30 1.84 -1.72", "Se 1.62 4.75 1.62", "W -1.69 -2.92 -0.11", "Se -0.06 -3.73 1.63", "Se 0.05 -3.77 -1.72", "W 1.64 -2.86 -0.01", "W -4.92 -2.85 -0.08", "Se -3.30 -3.78 1.62", "Se -3.30 -3.86 -1.76", "Se -4.87 -0.95 1.58", "Se -5.00 -0.96 -1.79", "W -3.34 -0.05 -0.21", "Se -1.42 -0.90 -1.38"], "landing_from_above": ["Ga -1.96 -1.19 2.37", "W 3.28 -0.02 0.02", "W -4.86 2.80 -0.04", "Se -3.01 1.71 1.49", "Se -3.24 1.87 -1.77", "Se 1.16 -0.69 0.99", "W -1.55 2.95 -0.18", "Se 0.06 1.57 -1.28", "Se -1.59 4.72 1.61", "Se -1.65 4.81 -1.79", "W 1.66 2.92 -0.10", "Se 3.19 1.92 1.64", "Se 3.28 1.82 -1.70", "Se 1.61 4.76 1.62", "W -1.77 -2.82 -0.18", "Se -0.09 -3.66 1.57", "Se 0.08 -3.71 -1.70", "W 1.72 -2.81 0.02", "W -4.96 -2.87 -0.10", "Se -3.32 -3.76 1.59", "Se -3.34 -3.87 -1.78", "Se -4.89 -0.99 1.58", "Se -5.03 -0.98 -1.80", "W -3.31 -0.17 -0.23", "Se -1.60 -0.98 -1.75"], "landing_from_below": ["Ga 2.00 -1.21 -2.57", "W 3.25 -0.07 0.02", "W -4.87 2.82 -0.05", "Se -3.05 1.75 1.52", "Se -3.28 1.89 -1.81", "Se 1.30 -0.76 1.33", "W -1.61 2.90 -0.20", "Se 0.07 1.62 -1.34", "Se -1.61 4.69 1.58", "Se -1.66 4.80 -1.79", "W 1.65 2.93 -0.11", "Se 3.18 1.91 1.62", "Se 3.26 1.79 -1.69", "Se 1.61 4.75 1.62", "W -1.77 -2.86 -0.15", "Se -0.09 -3.67 1.58", "Se 0.08 -3.69 -1.68", "W 1.74 -2.76 0.04", "W -4.94 -2.86 -0.10", "Se -3.32 -3.76 1.61", "Se -3.32 -3.86 -1.79", "Se -4.87 -0.97 1.56", "Se -5.00 -0.96 -1.80", "W -3.33 -0.07 -0.22", "Se -1.45 -0.91 -1.51"], "deepest_minimum": ["Ga -0.63 0.36 0.12", "W 3.30 -0.05 0.00", "W -4.92 2.84 -0.02", "Se -3.16 1.82 1.57", "Se -3.29 1.90 -1.73", "Se 1.28 -0.74 1.26", "W -1.56 2.85 -0.14", "Se 0.08 1.84 -1.82", "Se -1.59 4.67 1.60", "Se -1.65 4.75 -1.76", "W 1.58 2.89 -0.14", "Se 3.17 1.92 1.59", "Se 3.28 1.82 -1.70", "Se 1.59 4.71 1.61", "W -1.71 -2.82 -0.14", "Se -0.08 -3.70 1.59", "Se 0.06 -3.75 -1.70", "W 1.69 -2.83 0.00", "W -4.92 -2.84 -0.07", "Se -3.28 -3.73 1.61", "Se -3.29 -3.83 -1.76", "Se -4.84 -0.96 1.60", "Se -4.94 -0.94 -1.76", "W -3.25 -0.07 -0.14", "Se -1.56 -0.99 -1.83"], "top_of_the_path": ["Ga -1.22 -0.11 1.71", "W 3.36 0.04 -0.05", "W -4.94 2.86 -0.03", "Se -3.27 1.87 1.62", "Se -3.29 1.90 -1.70", "Se 1.22 -0.74 0.72", "W -1.62 2.86 -0.05", "Se 0.05 1.59 -1.24", "Se -1.61 4.71 1.66", "Se -1.65 4.72 -1.70", "W 1.69 2.91 -0.08", "Se 3.22 1.90 1.64", "Se 3.30 1.88 -1.74", "Se 1.64 4.74 1.65", "W -1.69 -2.86 -0.18", "Se -0.06 -3.68 1.58", "Se 0.04 -3.78 -1.77", "W 1.70 -2.94 -0.08", "W -4.93 -2.84 -0.06", "Se -3.27 -3.75 1.59", "Se -3.32 -3.85 -1.76", "Se -4.90 -0.97 1.63", "Se -4.95 -0.95 -1.75", "W -3.31 -0.04 -0.09", "Se -1.57 -0.95 -1.66"]}, "run_times": ["relaxation with r²SCAN+rVV10 in our DFT code (3 atoms): 8 s on 8 vCPUs (AMD EPYC).", "starting structures, relaxed by the learned potential PET-MAD-S 1.6 (77 atoms): 71 s on 4 vCPUs (AMD EPYC).", "r²SCAN+rVV10 relaxations in our DFT code, with searches for lower electronic states, 34 runs (77 to 78 atoms): 154 to 1,464 s each on 16 vCPUs (AMD EPYC, Intel Xeon).", "a search for resting places and paths, by the learned potential PET-MAD-S 1.6 (78 atoms): 340 s on 8 vCPUs (Intel Xeon).", "r²SCAN+rVV10 climbing elastic band in our DFT code, with a search for lower electronic states at its top, 3 runs (78 atoms): 2,441 to 2,651 s each on 16 vCPUs (AMD EPYC).", "single points in our DFT code, with searches for lower electronic states, by r²SCAN+rVV10, rev-vdW-DF2, RPBE, 6 runs (1 to 78 atoms): 396 to 2,994 s each on 16 vCPUs (AMD EPYC, AMD EPYC 9755, Intel Xeon).", "HSE06+rVV10 single point in our DFT code, started from r²SCAN+rVV10's, with searches for lower electronic states, 4 runs (78 atoms): 51 to 84 s each on one H100.", "single points in our DFT code, with searches for lower electronic states, by r²SCAN+rVV10 (77 atoms): 202 s on 16 vCPUs (AMD EPYC).", "HSE06+rVV10 single point in our DFT code, started from r²SCAN+rVV10's, with searches for lower electronic states, 2 runs (1 to 77 atoms): 32 to 62 s each on one H200.", "r²SCAN+rVV10 relaxation of the solid metal in our DFT code (4 atoms): 25 s on 8 vCPUs (AMD EPYC)."]}